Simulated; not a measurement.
{"formula": "UFe5Si3", "space_group": "P4/mmm", "property": "Bader charges", "method": {"name": "r²SCAN, with Bader's analysis of the density", "program": "our DFT code", "known_error": "In our tests on over 100 crystals, our DFT code's and VASP's mean charges of an element differed by 0.01 e in the median, and by about 0.3 e at most, in perchlorates, where our DFT code's match a calculation with all the electrons."}, "notes": ["Sites are numbered by element in the order of the structure's list, and are given only where an element's atoms differ by 0.05 e or more.", "A Bader charge is not an oxidation state: in a salt it's usually smaller, and in an alloy it also counts how the atoms share the space.", "Our own script averages the atoms' charges, and gives any maximum of the density on a bond between two like atoms of a non-metal or metalloid to those atoms.", "Electrons between the atoms, as in an electride, count as an atom's unless the density has a maximum there.", "The values leave out spin–orbit coupling.", "The remaining notes are on the crystal's structure and ground state.", "r²SCAN puts the magnetic metals Cr, Fe and Co too low in energy beside many of their compounds, so one that has been made can seem unstable, most of all where that element is among its competing phases.", "A partly filled 5f shell has several states in r²SCAN, and a calculation can end in one that is up to 0.1 eV per atom above the lowest, with another gap and another ranking of the magnetic orders. In our tests, r²SCAN's volumes for metals with moments on uranium ran from 4% too small to 7% too large.", "DFT can miss strong correlation in the 5f bands of uranium, so the real states at the Fermi level may be quite different.", "r²SCAN can give a metal moments that are too large, or that the real one lacks, and can choose the wrong order."], "caution": "The crystal's structure or ground state is in some doubt; see the notes after the results.", "values": {"mean_charges_e": {"U": 1.47, "Fe": 0.0, "Si": -0.48}, "charges_of_unlike_sites_e": {"Fe1": 0.22, "Fe2": -0.06, "Si1": -0.27, "Si2": -0.59}, "mean_basin_volumes_Å3": {"U": 19.7, "Fe": 11.6, "Si": 14.7}}, "structure": {"cell": {"a": 3.948, "c": 7.805}, "sites": [["U", "1a", 0, 0, 0], ["Fe", "1d", 0.5, 0.5, 0.5], ["Fe", "4i", 0, 0.5, 0.3124], ["Si", "1b", 0, 0, 0.5], ["Si", "2h", 0.5, 0.5, 0.1517]], "relaxed_in": "r²SCAN", "starting_structure": "a calculated one from the Materials Project"}, "ground_state": {"method": "r²SCAN", "program": "our DFT code", "energy_above_hull_meV_per_atom": 18, "magnetic_order": "ferrimagnetic"}, "notes_on_the_results": {"notes": ["The remaining notes are on the crystal's structure and ground state.", "The ground state's moments on uranium are the spins alone, without the orbital moments that spin–orbit coupling brings. The real moments on uranium, and their order, may be quite different, and in many such metals they vanish."]}, "run_times": {"this_property": ["Our DFT code, r²SCAN single point with Bader charges (9 atoms, 810 k-points, spin-polarised): 2.2 min on 4 vCPUs (Intel Xeon)."]}}